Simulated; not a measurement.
{"formula": "FeNiRh", "space_group": "I4mm", "property": "Bader charges", "method": {"name": "r²SCAN, with Bader's analysis of the density", "program": "our DFT code", "known_error": "In our tests on over 100 crystals, our DFT code's and VASP's mean charges of an element differed by 0.01 e in the median, and by about 0.3 e at most, in perchlorates, where our DFT code's match a calculation with all the electrons."}, "notes": ["A Bader charge is not an oxidation state: in a salt it's usually smaller, and in an alloy it also counts how the atoms share the space.", "Our own script averages the atoms' charges, and gives any maximum of the density on a bond between two like atoms of a non-metal or metalloid to those atoms.", "Electrons between the atoms, as in an electride, count as an atom's unless the density has a maximum there.", "The remaining notes are on the crystal's structure and ground state.", "r²SCAN puts the magnetic metals Cr, Fe and Co too low in energy beside many of their compounds, so one that has been made can seem unstable, most of all where that element is among its competing phases.", "r²SCAN can give a metal moments that are too large, or that the real one lacks, and can choose the wrong order."], "caution": "The crystal's structure or ground state is in some doubt; see the notes after the results.", "values": {"mean_charges_e": {"Fe": 0.6, "Ni": -0.1, "Rh": -0.5}, "mean_basin_volumes_Å3": {"Fe": 10.1, "Ni": 11.6, "Rh": 15.8}}, "structure": {"cell": {"a": 2.905, "c": 8.872}, "sites": [["Fe", "2a", 0, 0, 0], ["Ni", "2a", 0, 0, 0.3521], ["Rh", "2a", 0, 0, 0.6663]], "relaxed_in": "r²SCAN", "starting_structure": "a calculated one from the Alexandria database"}, "ground_state": {"method": "r²SCAN", "program": "our DFT code", "energy_above_hull_meV_per_atom": 98, "magnetic_order": "ferromagnetic"}, "notes_on_the_results": {"notes": ["The remaining notes are on the crystal's structure and ground state.", "The crystal's relaxation moved far from the starting structure.", "The ground state leaves out spin–orbit coupling, which is strong on Rh, and can change or remove the moments, and with them the order and any gap."]}, "run_times": {"this_property": ["Our DFT code, r²SCAN single point with Bader charges (3 atoms, 6,561 k-points, spin-polarised): 2.5 min on 4 vCPUs (Intel Xeon)."]}}